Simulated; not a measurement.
{"material": "amorphous Hf₀.₉Si₀.₁O₁.₄₅N₀.₃₆ on 4H-SiC", "family": "amorphous insulators on GaN and silicon carbide", "design": {"channel": "4H-SiC", "host": "Hf", "guest": "Si", "share": 0.1, "nitrogen": 0.2}, "what": "one periodic stack of amorphous Hf₀.₉Si₀.₁O₁.₄₅N₀.₃₆ and 4H-SiC(0001), with two interfaces", "formula": "Hf30C120H24N14O57Si123", "method": "Quenched from the melt with the learned potential PET-MAD, and partly relaxed in r²SCAN with the channel's inner planes held. The barriers use this stack's line-up, HSE06 edges for the channel, and dielectric-dependent PBE0 edges for the vibrating glass. The channel is two mirrored halves, whose backs are capped with hydrogen and face each other across a gap.", "check_against_measurements": {"summary": "Barriers for holes were compared with 18 photoemission values from three groups, mostly of simple oxides on GaN. A change of insulator within one group's values was 0.63 eV off, against 1.03 eV for predicting no change, but among the metal oxides alone it was hardly better than predicting no change. Barriers for electrons failed the same check (1.6 eV off, no better than no change), and oxynitrides, the interface's own dipole and the other properties are unchecked.", "properties": {"barrier for holes": {"bar": "missed, with an error in a change of 0.63 eV, where 0.5 was allowed and predicting no change gives 1.03", "least_change_taken_as_resolved": "0.65 eV"}}, "failed": {"barrier for electrons": "an error in a change of 1.63 eV, against a bar of 0.50 and 1.60 for predicting no change"}}, "known_limit": "Against 12 measured cases on GaN and SiC, ten of this method's conduction edges were within about 0.8 eV, as often high as low. MgO's was about 3 eV too low, and that of an oxide of Al and Ti 1.5 eV too high. So a change in the barrier for electrons between insulators was no better than predicting none.", "caveats": ["By our own rule, a cell is partly crystallised if its cations' strongest Bragg peak is over half a perfect crystal's. Glassy ones have 0.15 to 0.4 of it, and some lie between.", "The hybrid's gaps of these glasses can miss those of real films by about 2 eV either way. Silica's is 9.9 eV against a measured 8.9 (Afanas'ev and Stesmans, 2000), and MgO's barriers on GaN are 2.3 eV for holes and 0.1 for electrons, against a measured 1.2 and 2.8 (Supardan and colleagues, 2019)."], "against_photoemission": "This very pair wasn't compared. In the check's HfO₂ on 4H-SiC, the insulator's conduction edge over the channel's valence edge is 0.23 eV above one group's measured value, and the barrier for holes is 0.57 eV above one group's measured value. Nitrogen moves the valence edge, and this design may miss by another amount.", "quench_ps": 13.8, "partly_crystallised": false, "strongest_bragg_peak_of_the_cations": 0.25, "barriers_ev": {"electrons": 0.815, "holes": 0.986}, "r2scan_gap_at_one_k_point_ev": 2.466, "largest_force_left_ev_angstrom": 0.048, "structure_from_learned_potential": {"lattice_angstrom": [[9.228, 5.328, 0.0], [-9.228, 5.328, 0.0], [0.0, 0.0, 43.437]], "sites_fractional": [["Si", 0.9927, 0.502, 0.6305], ["Si", 0.1639, 0.8366, 0.6305], ["Si", 0.0004, 0.9993, 0.6327], ["Si", 0.162, 0.3372, 0.6322], ["Si", 0.3295, 0.6721, 0.6315], ["Si", 0.336, 0.1685, 0.6308], ["Si", 0.4986, 0.5107, 0.6297], ["Si", 0.6675, 0.841, 0.6318], ["Si", 0.5011, 0.0048, 0.6285], ["Si", 0.6657, 0.3445, 0.6306], ["Si", 0.8288, 0.6708, 0.6292], ["Si", 0.832, 0.1712, 0.6305], ["C", 0.1627, 0.6691, 0.6171], ["C", 0.3321, 0.0003, 0.6158], ["C", 0.1658, 0.1692, 0.6184], ["C", 0.3289, 0.5043, 0.6172], ["C", 0.4991, 0.8362, 0.6163], ["C", 0.4983, 0.3409, 0.6161], ["C", 0.665, 0.6747, 0.6158], ["C", 0.8359, 0.0051, 0.6174], ["C", 0.6667, 0.1744, 0.6165], ["C", 0.8309, 0.5053, 0.6152], ["C", 0.9987, 0.8359, 0.6161], ["C", 0.9966, 0.3365, 0.6165], ["Si", 0.166, 0.6671, 0.5731], ["Si", 0.3329, 0.9996, 0.5725], ["Si", 0.1662, 0.167, 0.5738], ["Si", 0.3323, 0.5006, 0.5732], ["Si", 0.4998, 0.8332, 0.5728], ["Si", 0.4998, 0.3349, 0.5728], ["Si", 0.6663, 0.6682, 0.5726], ["Si", 0.8343, 0.0009, 0.5733], ["Si", 0.6671, 0.1685, 0.5727], ["Si", 0.8329, 0.5007, 0.5724], ["Si", 1.0, 0.834, 0.5727], ["Si", 0.9993, 0.3335, 0.573], ["C", 0.1667, 0.5, 0.5586], ["C", 0.3333, 0.8333, 0.5586], ["C", 0.1667, 1.0, 0.5586], ["C", 0.3333, 0.3333, 0.5586], ["C", 0.5, 0.6667, 0.5586], ["C", 0.5, 0.1667, 0.5586], ["C", 0.6667, 0.5, 0.5586], ["C", 0.8333, 0.8333, 0.5586], ["C", 0.6667, 1.0, 0.5586], ["C", 0.8333, 0.3333, 0.5586], ["C", 0.0, 0.6667, 0.5586], ["C", 0.0, 0.1667, 0.5586], ["Si", 0.1667, 0.5, 0.515], ["Si", 0.3333, 0.8333, 0.515], ["Si", 0.1667, 1.0, 0.515], ["Si", 0.3333, 0.3333, 0.515], ["Si", 0.5, 0.6667, 0.515], ["Si", 0.5, 0.1667, 0.515], ["Si", 0.6667, 0.5, 0.515], ["Si", 0.8333, 0.8333, 0.515], ["Si", 0.6667, 1.0, 0.515], ["Si", 0.8333, 0.3333, 0.515], ["Si", 0.0, 0.6667, 0.515], ["Si", 0.0, 0.1667, 0.515], ["C", 0.1667, 0.6667, 0.5004], ["C", 0.3333, 0.0, 0.5004], ["C", 0.1667, 0.1667, 0.5004], ["C", 0.3333, 0.5, 0.5004], ["C", 0.5, 0.8333, 0.5004], ["C", 0.5, 0.3333, 0.5004], ["C", 0.6667, 0.6667, 0.5004], ["C", 0.8333, 0.0, 0.5004], ["C", 0.6667, 0.1667, 0.5004], ["C", 0.8333, 0.5, 0.5004], ["C", 0.0, 0.8333, 0.5004], ["C", 0.0, 0.3333, 0.5004], ["Si", 0.1667, 0.6667, 0.457], ["Si", 0.3333, 0.0, 0.457], ["Si", 0.1667, 0.1667, 0.457], ["Si", 0.3333, 0.5, 0.457], ["Si", 0.5, 0.8333, 0.457], ["Si", 0.5, 0.3333, 0.457], ["Si", 0.6667, 0.6667, 0.457], ["Si", 0.8333, 0.0, 0.457], ["Si", 0.6667, 0.1667, 0.457], ["Si", 0.8333, 0.5, 0.457], ["Si", 0.0, 0.8333, 0.457], ["Si", 0.0, 0.3333, 0.457], ["C", 1.0, 0.5, 0.4426], ["C", 0.1667, 0.8333, 0.4426], ["C", 0.0, 0.0, 0.4426], ["C", 0.1667, 0.3333, 0.4426], ["C", 0.3333, 0.6667, 0.4426], ["C", 0.3333, 0.1667, 0.4426], ["C", 0.5, 0.5, 0.4426], ["C", 0.6667, 0.8333, 0.4426], ["C", 0.5, 1.0, 0.4426], ["C", 0.6667, 0.3333, 0.4426], ["C", 0.8333, 0.6667, 0.4426], ["C", 0.8333, 0.1667, 0.4426], ["Si", 1.0, 0.5, 0.399], ["Si", 0.1667, 0.8333, 0.399], ["Si", 0.0, 0.0, 0.399], ["Si", 0.1667, 0.3333, 0.399], ["Si", 0.3333, 0.6667, 0.399], ["Si", 0.3333, 0.1667, 0.399], ["Si", 0.5, 0.5, 0.399], ["Si", 0.6667, 0.8333, 0.399], ["Si", 0.5, 1.0, 0.399], ["Si", 0.6667, 0.3333, 0.399], ["Si", 0.8333, 0.6667, 0.399], ["Si", 0.8333, 0.1667, 0.399], ["C", 0.1667, 0.6667, 0.3845], ["C", 0.3333, 0.0, 0.3845], ["C", 0.1667, 0.1667, 0.3845], ["C", 0.3333, 0.5, 0.3845], ["C", 0.5, 0.8333, 0.3845], ["C", 0.5, 0.3333, 0.3845], ["C", 0.6667, 0.6667, 0.3845], ["C", 0.8333, 0.0, 0.3845], ["C", 0.6667, 0.1667, 0.3845], ["C", 0.8333, 0.5, 0.3845], ["C", 0.0, 0.8333, 0.3845], ["C", 0.0, 0.3333, 0.3845], ["H", 0.1667, 0.6667, 0.3599], ["H", 0.3333, 0.0, 0.3599], ["H", 0.1667, 0.1667, 0.3599], ["H", 0.3333, 0.5, 0.3599], ["H", 0.5, 0.8333, 0.3599], ["H", 0.5, 0.3333, 0.3599], ["H", 0.6667, 0.6667, 0.3599], ["H", 0.8333, 0.0, 0.3599], ["H", 0.6667, 0.1667, 0.3599], ["H", 0.8333, 0.5, 0.3599], ["H", 0.0, 0.8333, 0.3599], ["H", 0.0, 0.3333, 0.3599], ["Si", 0.0063, 0.4988, 0.0012], ["Si", 0.1671, 0.8301, 0.9998], ["Si", 0.0031, 0.9971, 0.9982], ["Si", 0.1661, 0.326, 0.0005], ["Si", 0.3361, 0.6663, 0.0001], ["Si", 0.3376, 0.1656, 0.9987], ["Si", 0.5002, 0.4984, 0.001], ["Si", 0.6659, 0.833, 0.999], ["Si", 0.5023, 0.9994, 0.9984], ["Si", 0.6679, 0.3357, 0.9981], ["Si", 0.8352, 0.6685, 0.0032], ["Si", 0.8343, 0.1661, 0.9981], ["C", 0.1703, 0.6663, 0.0147], ["C", 0.3354, 0.9977, 0.0134], ["C", 0.1684, 0.1622, 0.014], ["C", 0.3318, 0.4975, 0.0142], ["C", 0.5014, 0.8336, 0.0138], ["C", 0.5017, 0.3324, 0.0145], ["C", 0.6661, 0.6678, 0.015], ["C", 0.8349, 0.9992, 0.0127], ["C", 0.6683, 0.1668, 0.0128], ["C", 0.8366, 0.4994, 0.0141], ["C", 0.0033, 0.8342, 0.0152], ["C", 0.0001, 0.3291, 0.0144], ["Si", 0.1674, 0.6668, 0.0582], ["Si", 0.334, 0.9998, 0.0574], ["Si", 0.167, 0.1657, 0.0576], ["Si", 0.3328, 0.4994, 0.0579], ["Si", 0.5003, 0.8337, 0.0577], ["Si", 0.5002, 0.3328, 0.0578], ["Si", 0.6664, 0.6674, 0.0583], ["Si", 0.8336, 1.0, 0.0572], ["Si", 0.6667, 0.1666, 0.0571], ["Si", 0.8337, 0.4993, 0.0579], ["Si", 0.0011, 0.8344, 0.0583], ["Si", 0.9995, 0.3319, 0.058], ["C", 0.1667, 0.5, 0.0723], ["C", 0.3333, 0.8333, 0.0723], ["C", 0.1667, 1.0, 0.0723], ["C", 0.3333, 0.3333, 0.0723], ["C", 0.5, 0.6667, 0.0723], ["C", 0.5, 0.1667, 0.0723], ["C", 0.6667, 0.5, 0.0723], ["C", 0.8333, 0.8333, 0.0723], ["C", 0.6667, 1.0, 0.0723], ["C", 0.8333, 0.3333, 0.0723], ["C", 0.0, 0.6667, 0.0723], ["C", 0.0, 0.1667, 0.0723], ["Si", 0.1667, 0.5, 0.1159], ["Si", 0.3333, 0.8333, 0.1159], ["Si", 0.1667, 1.0, 0.1159], ["Si", 0.3333, 0.3333, 0.1159], ["Si", 0.5, 0.6667, 0.1159], ["Si", 0.5, 0.1667, 0.1159], ["Si", 0.6667, 0.5, 0.1159], ["Si", 0.8333, 0.8333, 0.1159], ["Si", 0.6667, 1.0, 0.1159], ["Si", 0.8333, 0.3333, 0.1159], ["Si", 0.0, 0.6667, 0.1159], ["Si", 0.0, 0.1667, 0.1159], ["C", 0.1667, 0.6667, 0.1305], ["C", 0.3333, 0.0, 0.1305], ["C", 0.1667, 0.1667, 0.1305], ["C", 0.3333, 0.5, 0.1305], ["C", 0.5, 0.8333, 0.1305], ["C", 0.5, 0.3333, 0.1305], ["C", 0.6667, 0.6667, 0.1305], ["C", 0.8333, 0.0, 0.1305], ["C", 0.6667, 0.1667, 0.1305], ["C", 0.8333, 0.5, 0.1305], ["C", 0.0, 0.8333, 0.1305], ["C", 0.0, 0.3333, 0.1305], ["Si", 0.1667, 0.6667, 0.1739], ["Si", 0.3333, 0.0, 0.1739], ["Si", 0.1667, 0.1667, 0.1739], ["Si", 0.3333, 0.5, 0.1739], ["Si", 0.5, 0.8333, 0.1739], ["Si", 0.5, 0.3333, 0.1739], ["Si", 0.6667, 0.6667, 0.1739], ["Si", 0.8333, 0.0, 0.1739], ["Si", 0.6667, 0.1667, 0.1739], ["Si", 0.8333, 0.5, 0.1739], ["Si", 0.0, 0.8333, 0.1739], ["Si", 0.0, 0.3333, 0.1739], ["C", 1.0, 0.5, 0.1883], ["C", 0.1667, 0.8333, 0.1883], ["C", 0.0, 0.0, 0.1883], ["C", 0.1667, 0.3333, 0.1883], ["C", 0.3333, 0.6667, 0.1883], ["C", 0.3333, 0.1667, 0.1883], ["C", 0.5, 0.5, 0.1883], ["C", 0.6667, 0.8333, 0.1883], ["C", 0.5, 1.0, 0.1883], ["C", 0.6667, 0.3333, 0.1883], ["C", 0.8333, 0.6667, 0.1883], ["C", 0.8333, 0.1667, 0.1883], ["Si", 1.0, 0.5, 0.2319], ["Si", 0.1667, 0.8333, 0.2319], ["Si", 0.0, 0.0, 0.2319], ["Si", 0.1667, 0.3333, 0.2319], ["Si", 0.3333, 0.6667, 0.2319], ["Si", 0.3333, 0.1667, 0.2319], ["Si", 0.5, 0.5, 0.2319], ["Si", 0.6667, 0.8333, 0.2319], ["Si", 0.5, 1.0, 0.2319], ["Si", 0.6667, 0.3333, 0.2319], ["Si", 0.8333, 0.6667, 0.2319], ["Si", 0.8333, 0.1667, 0.2319], ["C", 0.1667, 0.6667, 0.2464], ["C", 0.3333, 0.0, 0.2464], ["C", 0.1667, 0.1667, 0.2464], ["C", 0.3333, 0.5, 0.2464], ["C", 0.5, 0.8333, 0.2464], ["C", 0.5, 0.3333, 0.2464], ["C", 0.6667, 0.6667, 0.2464], ["C", 0.8333, 0.0, 0.2464], ["C", 0.6667, 0.1667, 0.2464], ["C", 0.8333, 0.5, 0.2464], ["C", 0.0, 0.8333, 0.2464], ["C", 0.0, 0.3333, 0.2464], ["H", 0.1667, 0.6667, 0.271], ["H", 0.3333, 0.0, 0.271], ["H", 0.1667, 0.1667, 0.271], ["H", 0.3333, 0.5, 0.271], ["H", 0.5, 0.8333, 0.271], ["H", 0.5, 0.3333, 0.271], ["H", 0.6667, 0.6667, 0.271], ["H", 0.8333, 0.0, 0.271], ["H", 0.6667, 0.1667, 0.271], ["H", 0.8333, 0.5, 0.271], ["H", 0.0, 0.8333, 0.271], ["H", 0.0, 0.3333, 0.271], ["O", 0.6677, 0.9197, 0.8996], ["Hf", 0.1128, 0.6485, 0.763], ["Hf", 0.5089, 0.1693, 0.9312], ["O", 0.8765, 0.5787, 0.9164], ["Hf", 0.6267, 0.6961, 0.7038], ["Hf", 0.5877, 0.0517, 0.8136], ["N", 0.0047, 0.9908, 0.9577], ["Hf", 0.3526, 0.1965, 0.8229], ["O", 0.1502, 0.8123, 0.9623], ["O", 0.3022, 0.6623, 0.9028], ["O", 0.2595, 0.286, 0.8489], ["Hf", 0.8327, 0.537, 0.699], ["N", 0.1289, 0.7683, 0.8651], ["O", 0.8168, 0.7936, 0.9131], ["O", 0.8851, 0.9025, 0.8484], ["O", 0.7685, 0.1763, 0.7857], ["O", 0.6986, 0.2645, 0.9008], ["O", 0.8375, 0.1653, 0.959], ["O", 0.833, 0.3639, 0.7211], ["N", 0.3608, 0.1613, 0.6687], ["Hf", 0.1669, 0.1653, 0.7431], ["O", 0.5075, 0.5078, 0.9638], ["O", 0.5275, 0.3577, 0.844], ["O", 0.7015, 0.8046, 0.7441], ["O", 0.0345, 0.2294, 0.7303], ["N", 0.1373, 0.5611, 0.7204], ["O", 0.3228, 0.6843, 0.6689], ["O", 0.417, 0.0511, 0.8366], ["O", 0.8192, 0.671, 0.6666], ["Hf", 0.4788, 0.8193, 0.9264], ["O", 0.0121, 0.4606, 0.7798], ["O", 0.4747, 0.539, 0.7845], ["Hf", 0.6687, 0.2141, 0.7487], ["N", 0.5676, 0.856, 0.8054], ["O", 0.834, 0.6804, 0.9656], ["O", 0.274, 0.3693, 0.91], ["O", 0.6697, 0.3733, 0.6682], ["N", 0.499, 0.2173, 0.7254], ["Hf", 0.4287, 0.4335, 0.8777], ["Si", 0.2976, 0.681, 0.706], ["Hf", 0.1275, 0.5794, 0.87], ["O", 0.1607, 0.0178, 0.8391], ["N", 0.9671, 0.7516, 0.7187], ["Si", 0.6702, 0.0121, 0.6852], ["O", 0.969, 0.4914, 0.6678], ["O", 0.4431, 0.6811, 0.7204], ["O", 0.1278, 0.9653, 0.9056], ["O", 0.7149, 0.2409, 0.8389], ["O", 0.5058, 0.9965, 0.9595], ["O", 0.345, 0.3527, 0.7252], ["Hf", 0.4786, 0.3481, 0.6922], ["O", 0.1622, 0.8471, 0.6692], ["O", 0.9281, 0.4977, 0.8448], ["Hf", 0.1941, 0.4846, 0.9331], ["O", 0.9945, 0.1196, 0.9016], ["O", 0.2198, 0.5471, 0.8346], ["Hf", 0.0012, 0.7975, 0.9331], ["N", 0.6296, 0.0273, 0.7213], ["Hf", 0.5206, 0.8562, 0.7559], ["Hf", 0.3936, 0.0361, 0.7018], ["O", 0.8152, 0.1596, 0.6696], ["Hf", 0.6982, 0.7674, 0.873], ["Si", 0.0649, 0.8889, 0.6929], ["Hf", 0.8899, 0.7983, 0.7584], ["Hf", 0.5079, 0.4034, 0.7596], ["O", 0.3414, 0.6694, 0.9616], ["O", 0.1882, 0.0165, 0.7157], ["Hf", 0.859, 0.3913, 0.9312], ["O", 0.4951, 0.025, 0.7726], ["N", 0.347, 0.1655, 0.9594], ["Hf", 0.285, 0.9706, 0.8761], ["O", 0.5936, 0.431, 0.9002], ["O", 0.314, 0.7065, 0.7763], ["O", 0.6585, 0.8417, 0.9602], ["O", 0.0027, 0.9723, 0.6707], ["O", 0.6231, 0.333, 0.7807], ["N", 0.9834, 0.7251, 0.7899], ["O", 0.3297, 0.8357, 0.722], ["Hf", 0.9099, 0.3337, 0.8149], ["O", 0.013, 0.9983, 0.7659], ["Hf", 0.4112, 0.6425, 0.8119], ["Hf", 0.0456, 0.1134, 0.8574], ["O", 0.1429, 0.3444, 0.669], ["Hf", 0.9747, 0.7633, 0.8363], ["Hf", 0.1987, 0.1634, 0.9304], ["O", 0.163, 0.3142, 0.9625], ["Hf", 0.6662, 0.5767, 0.9339], ["O", 0.7781, 0.6302, 0.8569], ["O", 0.5099, 0.6198, 0.8508], ["O", 0.0269, 0.4916, 0.9635], ["O", 0.4269, 0.9615, 0.9051], ["O", 0.9813, 0.2118, 0.8307], ["O", 0.5234, 0.0103, 0.667], ["Hf", 0.8392, 0.0016, 0.9331], ["O", 0.5043, 0.5296, 0.6678], ["N", 0.6711, 0.8613, 0.6715], ["N", 0.0312, 0.4235, 0.9036], ["N", 0.6553, 0.5269, 0.7221], ["Hf", 0.0153, 0.3604, 0.702], ["O", 0.5412, 0.6362, 0.9078], ["Hf", 0.7184, 0.4035, 0.8648], ["N", 0.671, 0.3414, 0.9586], ["O", 0.367, 0.1809, 0.8973], ["O", 0.311, 0.2285, 0.7799]]}, "structure_after_r2scan": {"lattice_angstrom": [[9.228, 5.328, 0.0], [-9.228, 5.328, 0.0], [0.0, 0.0, 43.437]], "sites_fractional": [["Si", 0.9909, 0.4978, 0.6311], ["Si", 0.1613, 0.8323, 0.6308], ["Si", 0.9979, 0.9953, 0.6328], ["Si", 0.1597, 0.3332, 0.6325], ["Si", 0.3275, 0.6676, 0.6316], ["Si", 0.3329, 0.1638, 0.6312], ["Si", 0.4963, 0.5059, 0.6301], ["Si", 0.6652, 0.8364, 0.6318], ["Si", 0.4991, 0.0005, 0.6291], ["Si", 0.6637, 0.3394, 0.6309], ["Si", 0.8252, 0.6657, 0.6298], ["Si", 0.8299, 0.1667, 0.6307], ["C", 0.1608, 0.6654, 0.6174], ["C", 0.3302, 0.9961, 0.6162], ["C", 0.1635, 0.1656, 0.6185], ["C", 0.3273, 0.5005, 0.6173], ["C", 0.4969, 0.8325, 0.6165], ["C", 0.4964, 0.3366, 0.6164], ["C", 0.6626, 0.6702, 0.616], ["C", 0.8339, 0.0014, 0.6174], ["C", 0.6646, 0.1701, 0.6167], ["C", 0.8294, 0.5016, 0.6156], ["C", 0.9959, 0.8316, 0.6164], ["C", 0.9947, 0.3329, 0.6168], ["Si", 0.1655, 0.6664, 0.5733], ["Si", 0.3326, 0.9988, 0.5728], ["Si", 0.1658, 0.1664, 0.5739], ["Si", 0.332, 0.4999, 0.5734], ["Si", 0.4993, 0.8325, 0.573], ["Si", 0.4994, 0.3341, 0.573], ["Si", 0.6659, 0.6675, 0.5728], ["Si", 0.8341, 0.0002, 0.5734], ["Si", 0.6667, 0.1679, 0.5729], ["Si", 0.8327, 0.5002, 0.5727], ["Si", 0.9994, 0.833, 0.573], ["Si", 0.9989, 0.3329, 0.5732], ["C", 0.1667, 0.5, 0.5586], ["C", 0.3333, 0.8333, 0.5586], ["C", 0.1667, 1.0, 0.5586], ["C", 0.3333, 0.3333, 0.5586], ["C", 0.5, 0.6667, 0.5586], ["C", 0.5, 0.1667, 0.5586], ["C", 0.6667, 0.5, 0.5586], ["C", 0.8333, 0.8333, 0.5586], ["C", 0.6667, 1.0, 0.5586], ["C", 0.8333, 0.3333, 0.5586], ["C", 0.0, 0.6667, 0.5586], ["C", 0.0, 0.1667, 0.5586], ["Si", 0.1667, 0.5, 0.515], ["Si", 0.3333, 0.8333, 0.515], ["Si", 0.1667, 1.0, 0.515], ["Si", 0.3333, 0.3333, 0.515], ["Si", 0.5, 0.6667, 0.515], ["Si", 0.5, 0.1667, 0.515], ["Si", 0.6667, 0.5, 0.515], ["Si", 0.8333, 0.8333, 0.515], ["Si", 0.6667, 1.0, 0.515], ["Si", 0.8333, 0.3333, 0.515], ["Si", 0.0, 0.6667, 0.515], ["Si", 0.0, 0.1667, 0.515], ["C", 0.1667, 0.6667, 0.5004], ["C", 0.3333, 0.0, 0.5004], ["C", 0.1667, 0.1667, 0.5004], ["C", 0.3333, 0.5, 0.5004], ["C", 0.5, 0.8333, 0.5004], ["C", 0.5, 0.3333, 0.5004], ["C", 0.6667, 0.6667, 0.5004], ["C", 0.8333, 0.0, 0.5004], ["C", 0.6667, 0.1667, 0.5004], ["C", 0.8333, 0.5, 0.5004], ["C", 0.0, 0.8333, 0.5004], ["C", 0.0, 0.3333, 0.5004], ["Si", 0.1667, 0.6667, 0.457], ["Si", 0.3333, 0.0, 0.457], ["Si", 0.1667, 0.1667, 0.457], ["Si", 0.3333, 0.5, 0.457], ["Si", 0.5, 0.8333, 0.457], ["Si", 0.5, 0.3333, 0.457], ["Si", 0.6667, 0.6667, 0.457], ["Si", 0.8333, 0.0, 0.457], ["Si", 0.6667, 0.1667, 0.457], ["Si", 0.8333, 0.5, 0.457], ["Si", 0.0, 0.8333, 0.457], ["Si", 0.0, 0.3333, 0.457], ["C", 1.0, 0.5, 0.4426], ["C", 0.1667, 0.8333, 0.4426], ["C", 0.0, 0.0, 0.4426], ["C", 0.1667, 0.3333, 0.4426], ["C", 0.3333, 0.6667, 0.4426], ["C", 0.3333, 0.1667, 0.4426], ["C", 0.5, 0.5, 0.4426], ["C", 0.6667, 0.8333, 0.4426], ["C", 0.5, 1.0, 0.4426], ["C", 0.6667, 0.3333, 0.4426], ["C", 0.8333, 0.6667, 0.4426], ["C", 0.8333, 0.1667, 0.4426], ["Si", 1.0, 0.5, 0.399], ["Si", 0.1667, 0.8333, 0.399], ["Si", 0.0, 0.0, 0.399], ["Si", 0.1667, 0.3333, 0.399], ["Si", 0.3333, 0.6667, 0.399], ["Si", 0.3333, 0.1667, 0.399], ["Si", 0.5, 0.5, 0.399], ["Si", 0.6667, 0.8333, 0.399], ["Si", 0.5, 1.0, 0.399], ["Si", 0.6667, 0.3333, 0.399], ["Si", 0.8333, 0.6667, 0.399], ["Si", 0.8333, 0.1667, 0.399], ["C", 0.1667, 0.6667, 0.3845], ["C", 0.3333, 0.0, 0.3845], ["C", 0.1667, 0.1667, 0.3845], ["C", 0.3333, 0.5, 0.3845], ["C", 0.5, 0.8333, 0.3845], ["C", 0.5, 0.3333, 0.3845], ["C", 0.6667, 0.6667, 0.3845], ["C", 0.8333, 0.0, 0.3845], ["C", 0.6667, 0.1667, 0.3845], ["C", 0.8333, 0.5, 0.3845], ["C", 0.0, 0.8333, 0.3845], ["C", 0.0, 0.3333, 0.3845], ["H", 0.1667, 0.6667, 0.3599], ["H", 0.3333, 0.0, 0.3599], ["H", 0.1667, 0.1667, 0.3599], ["H", 0.3333, 0.5, 0.3599], ["H", 0.5, 0.8333, 0.3599], ["H", 0.5, 0.3333, 0.3599], ["H", 0.6667, 0.6667, 0.3599], ["H", 0.8333, 0.0, 0.3599], ["H", 0.6667, 0.1667, 0.3599], ["H", 0.8333, 0.5, 0.3599], ["H", 0.0, 0.8333, 0.3599], ["H", 0.0, 0.3333, 0.3599], ["Si", 0.0092, 0.4991, 0.0012], ["Si", 0.1669, 0.8295, 0.9987], ["Si", 0.0045, 0.9985, 0.9985], ["Si", 0.1688, 0.3269, 0.0012], ["Si", 0.3383, 0.6675, 0.0008], ["Si", 0.3397, 0.1663, 0.9987], ["Si", 0.5033, 0.499, 0.0011], ["Si", 0.6675, 0.8338, 0.9994], ["Si", 0.5035, 0.0003, 0.999], ["Si", 0.6706, 0.3357, 0.9985], ["Si", 0.8399, 0.6686, 0.0019], ["Si", 0.8364, 0.1653, 0.9984], ["C", 0.1719, 0.6674, 0.0146], ["C", 0.3355, 0.9971, 0.0131], ["C", 0.1709, 0.1632, 0.0144], ["C", 0.3348, 0.4986, 0.0143], ["C", 0.5031, 0.8344, 0.0142], ["C", 0.5038, 0.3329, 0.0146], ["C", 0.6703, 0.6685, 0.0144], ["C", 0.8361, 0.9994, 0.0132], ["C", 0.6703, 0.1671, 0.013], ["C", 0.8395, 0.5, 0.0142], ["C", 0.0048, 0.8345, 0.0147], ["C", 0.0019, 0.329, 0.0146], ["Si", 0.1676, 0.6672, 0.058], ["Si", 0.3334, 0.9993, 0.0572], ["Si", 0.1674, 0.1656, 0.0577], ["Si", 0.3333, 0.4995, 0.058], ["Si", 0.5005, 0.8338, 0.0579], ["Si", 0.5005, 0.3328, 0.0577], ["Si", 0.6674, 0.6675, 0.0579], ["Si", 0.8338, 1.0, 0.0573], ["Si", 0.6672, 0.1668, 0.0572], ["Si", 0.8341, 0.4995, 0.0578], ["Si", 0.0013, 0.8341, 0.0579], ["Si", 0.9996, 0.3318, 0.058], ["C", 0.1667, 0.5, 0.0723], ["C", 0.3333, 0.8333, 0.0723], ["C", 0.1667, 1.0, 0.0723], ["C", 0.3333, 0.3333, 0.0723], ["C", 0.5, 0.6667, 0.0723], ["C", 0.5, 0.1667, 0.0723], ["C", 0.6667, 0.5, 0.0723], ["C", 0.8333, 0.8333, 0.0723], ["C", 0.6667, 1.0, 0.0723], ["C", 0.8333, 0.3333, 0.0723], ["C", 0.0, 0.6667, 0.0723], ["C", 0.0, 0.1667, 0.0723], ["Si", 0.1667, 0.5, 0.1159], ["Si", 0.3333, 0.8333, 0.1159], ["Si", 0.1667, 1.0, 0.1159], ["Si", 0.3333, 0.3333, 0.1159], ["Si", 0.5, 0.6667, 0.1159], ["Si", 0.5, 0.1667, 0.1159], ["Si", 0.6667, 0.5, 0.1159], ["Si", 0.8333, 0.8333, 0.1159], ["Si", 0.6667, 1.0, 0.1159], ["Si", 0.8333, 0.3333, 0.1159], ["Si", 0.0, 0.6667, 0.1159], ["Si", 0.0, 0.1667, 0.1159], ["C", 0.1667, 0.6667, 0.1305], ["C", 0.3333, 0.0, 0.1305], ["C", 0.1667, 0.1667, 0.1305], ["C", 0.3333, 0.5, 0.1305], ["C", 0.5, 0.8333, 0.1305], ["C", 0.5, 0.3333, 0.1305], ["C", 0.6667, 0.6667, 0.1305], ["C", 0.8333, 0.0, 0.1305], ["C", 0.6667, 0.1667, 0.1305], ["C", 0.8333, 0.5, 0.1305], ["C", 0.0, 0.8333, 0.1305], ["C", 0.0, 0.3333, 0.1305], ["Si", 0.1667, 0.6667, 0.1739], ["Si", 0.3333, 0.0, 0.1739], ["Si", 0.1667, 0.1667, 0.1739], ["Si", 0.3333, 0.5, 0.1739], ["Si", 0.5, 0.8333, 0.1739], ["Si", 0.5, 0.3333, 0.1739], ["Si", 0.6667, 0.6667, 0.1739], ["Si", 0.8333, 0.0, 0.1739], ["Si", 0.6667, 0.1667, 0.1739], ["Si", 0.8333, 0.5, 0.1739], ["Si", 0.0, 0.8333, 0.1739], ["Si", 0.0, 0.3333, 0.1739], ["C", 1.0, 0.5, 0.1883], ["C", 0.1667, 0.8333, 0.1883], ["C", 0.0, 0.0, 0.1883], ["C", 0.1667, 0.3333, 0.1883], ["C", 0.3333, 0.6667, 0.1883], ["C", 0.3333, 0.1667, 0.1883], ["C", 0.5, 0.5, 0.1883], ["C", 0.6667, 0.8333, 0.1883], ["C", 0.5, 1.0, 0.1883], ["C", 0.6667, 0.3333, 0.1883], ["C", 0.8333, 0.6667, 0.1883], ["C", 0.8333, 0.1667, 0.1883], ["Si", 1.0, 0.5, 0.2319], ["Si", 0.1667, 0.8333, 0.2319], ["Si", 0.0, 0.0, 0.2319], ["Si", 0.1667, 0.3333, 0.2319], ["Si", 0.3333, 0.6667, 0.2319], ["Si", 0.3333, 0.1667, 0.2319], ["Si", 0.5, 0.5, 0.2319], ["Si", 0.6667, 0.8333, 0.2319], ["Si", 0.5, 1.0, 0.2319], ["Si", 0.6667, 0.3333, 0.2319], ["Si", 0.8333, 0.6667, 0.2319], ["Si", 0.8333, 0.1667, 0.2319], ["C", 0.1667, 0.6667, 0.2464], ["C", 0.3333, 0.0, 0.2464], ["C", 0.1667, 0.1667, 0.2464], ["C", 0.3333, 0.5, 0.2464], ["C", 0.5, 0.8333, 0.2464], ["C", 0.5, 0.3333, 0.2464], ["C", 0.6667, 0.6667, 0.2464], ["C", 0.8333, 0.0, 0.2464], ["C", 0.6667, 0.1667, 0.2464], ["C", 0.8333, 0.5, 0.2464], ["C", 0.0, 0.8333, 0.2464], ["C", 0.0, 0.3333, 0.2464], ["H", 0.1667, 0.6667, 0.271], ["H", 0.3333, 0.0, 0.271], ["H", 0.1667, 0.1667, 0.271], ["H", 0.3333, 0.5, 0.271], ["H", 0.5, 0.8333, 0.271], ["H", 0.5, 0.3333, 0.271], ["H", 0.6667, 0.6667, 0.271], ["H", 0.8333, 0.0, 0.271], ["H", 0.6667, 0.1667, 0.271], ["H", 0.8333, 0.5, 0.271], ["H", 0.0, 0.8333, 0.271], ["H", 0.0, 0.3333, 0.271], ["O", 0.6543, 0.8902, 0.9], ["Hf", 0.1201, 0.6308, 0.7648], ["Hf", 0.5084, 0.1738, 0.9299], ["O", 0.8654, 0.5442, 0.9147], ["Hf", 0.6352, 0.6889, 0.7033], ["Hf", 0.592, 0.0417, 0.8142], ["N", 0.006, 0.9988, 0.9588], ["Hf", 0.3726, 0.188, 0.8207], ["O", 0.1479, 0.8091, 0.961], ["O", 0.3163, 0.6637, 0.9036], ["O", 0.2672, 0.2679, 0.8474], ["Hf", 0.8255, 0.5229, 0.6996], ["N", 0.1082, 0.7524, 0.8751], ["O", 0.8261, 0.7856, 0.9136], ["O", 0.889, 0.8811, 0.8492], ["O", 0.7688, 0.182, 0.7863], ["O", 0.7096, 0.2376, 0.9029], ["O", 0.8406, 0.1658, 0.959], ["O", 0.8301, 0.3555, 0.7229], ["N", 0.3548, 0.1521, 0.6691], ["Hf", 0.1518, 0.1495, 0.7443], ["O", 0.5137, 0.5075, 0.9639], ["O", 0.5375, 0.3362, 0.847], ["O", 0.7002, 0.7902, 0.7444], ["O", 0.022, 0.2157, 0.731], ["N", 0.1411, 0.5488, 0.7214], ["O", 0.3192, 0.6751, 0.6691], ["O", 0.4191, 0.0315, 0.837], ["O", 0.8087, 0.6608, 0.6674], ["Hf", 0.48, 0.8314, 0.9284], ["O", 0.0284, 0.4458, 0.7821], ["O", 0.4817, 0.5308, 0.7844], ["Hf", 0.6596, 0.1906, 0.748], ["N", 0.5767, 0.8462, 0.8067], ["O", 0.8459, 0.6742, 0.9641], ["O", 0.2771, 0.3623, 0.9102], ["O", 0.6659, 0.3639, 0.6686], ["N", 0.4932, 0.2005, 0.7252], ["Hf", 0.4323, 0.4046, 0.8786], ["Si", 0.3004, 0.6705, 0.7062], ["Hf", 0.1345, 0.5748, 0.8724], ["O", 0.1663, 0.9966, 0.8389], ["N", 0.9522, 0.7422, 0.7182], ["Si", 0.6689, 0.0041, 0.6854], ["O", 0.966, 0.4844, 0.6686], ["O", 0.4473, 0.6704, 0.7195], ["O", 0.1253, 0.9616, 0.9067], ["O", 0.7249, 0.226, 0.8414], ["O", 0.5085, 0.0, 0.9604], ["O", 0.3346, 0.3327, 0.7254], ["Hf", 0.4724, 0.3375, 0.6925], ["O", 0.1563, 0.8403, 0.6697], ["O", 0.9381, 0.4889, 0.8461], ["Hf", 0.2098, 0.4853, 0.934], ["O", 0.9915, 0.1078, 0.9003], ["O", 0.2311, 0.5554, 0.8361], ["Hf", 0.0051, 0.7685, 0.9271], ["N", 0.6392, 0.0176, 0.7224], ["Hf", 0.5266, 0.8394, 0.7564], ["Hf", 0.3793, 0.0214, 0.7014], ["O", 0.8123, 0.1532, 0.6698], ["Hf", 0.6942, 0.7443, 0.8738], ["Si", 0.0549, 0.8796, 0.693], ["Hf", 0.8847, 0.7772, 0.76], ["Hf", 0.4889, 0.3807, 0.7602], ["O", 0.3468, 0.6718, 0.9624], ["O", 0.1784, 0.0044, 0.7161], ["Hf", 0.8646, 0.3586, 0.9332], ["O", 0.5001, 0.0052, 0.7725], ["N", 0.3498, 0.1657, 0.9593], ["Hf", 0.278, 0.9629, 0.8764], ["O", 0.5841, 0.3793, 0.9041], ["O", 0.3225, 0.6935, 0.7765], ["O", 0.6596, 0.846, 0.9608], ["O", 0.9974, 0.9665, 0.6708], ["O", 0.558, 0.2761, 0.7872], ["N", 0.9839, 0.7047, 0.7909], ["O", 0.3324, 0.8254, 0.7216], ["Hf", 0.9172, 0.3202, 0.8168], ["O", 0.0024, 0.9773, 0.7665], ["Hf", 0.42, 0.6324, 0.8134], ["Hf", 0.0523, 0.0952, 0.8568], ["O", 0.1404, 0.3374, 0.6695], ["Hf", 0.9711, 0.7414, 0.8385], ["Hf", 0.1932, 0.1567, 0.9316], ["O", 0.1692, 0.3154, 0.9632], ["Hf", 0.6733, 0.5426, 0.9357], ["O", 0.7769, 0.608, 0.8587], ["O", 0.5105, 0.5961, 0.8506], ["O", 0.0319, 0.4904, 0.9637], ["O", 0.4267, 0.9651, 0.9058], ["O", 0.9825, 0.1911, 0.8308], ["O", 0.5212, 0.0032, 0.6678], ["Hf", 0.8418, 0.9834, 0.9324], ["O", 0.5007, 0.5197, 0.6683], ["N", 0.6683, 0.8535, 0.6716], ["N", 0.0433, 0.4194, 0.9051], ["N", 0.6471, 0.5081, 0.7231], ["Hf", 0.0119, 0.3509, 0.7025], ["O", 0.56, 0.5956, 0.9053], ["Hf", 0.7294, 0.3861, 0.8683], ["N", 0.6763, 0.3444, 0.9589], ["O", 0.354, 0.1691, 0.8965], ["O", 0.2881, 0.2177, 0.7808]]}, "definitions": "The barrier for holes is the channel's valence edge less the insulator's, and that for electrons is the insulator's conduction edge less the channel's. By our own rule, the glass's valence edge passes over one filled level for every 20 anions, which in oxides usually puts it 0.2 to 0.7 eV under the highest, and with nitrogen can put it further. Its conduction edge passes over up to as many empty levels that are spread over fewer than ten atoms.", "run_times": ["r²SCAN and HSE06 on the channel's crystal (8 atoms): 8 s on 16 vCPUs (Intel Xeon).", "melt, quench and vibrations of the glass with PET-MAD, 6 runs (107 atoms): 871 to 2,624 s each on 4 vCPUs (AMD EPYC, Intel Xeon).", "r²SCAN relaxation of the glass in the DFT code, 6 runs (107 atoms): 244 to 1,054 s each on 16 vCPUs (AMD EPYC, Intel Xeon).", "levels of the glass in the DFT code, once with HSE06 and twice with dielectric-dependent PBE0, 6 runs (107 atoms): 476 to 722 s each on 16 vCPUs (AMD EPYC, Intel Xeon).", "melt and quench of the insulator on the channel with PET-MAD, 10 runs (272 atoms): 1,197 to 1,606 s each on 16 vCPUs (AMD EPYC).", "r²SCAN relaxation of the stack in the DFT code, 10 runs (368 atoms): 251 to 639 s each on 16 vCPUs (Intel Xeon)."]}